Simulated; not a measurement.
{"formula": "FeCo3Ga2", "space_group": "P-3m1", "property": "magnetocrystalline anisotropy and orbital moments", "method": {"name": "r²SCAN with spin–orbit coupling, in the projected form, by second variation, summed by tetrahedra", "program": "dft", "known_error": "On 20 ferromagnetic metals in our tests, given their measured structures and orders, it had the measured easy direction for 16 and the anisotropy constant within a factor of two for 10, but another order can reverse its sign. r²SCAN has no unique form for spins that can tilt. On 60 random magnets with small cells, in the DFT code but with smearing, older PAW data and coarser k-meshes, the spin–orbit part in its multicollinear form, which we trust less, differed from the projected form's by a median of 21%, and had the other sign for 6. In the projected form, second variation came within 10% of self-consistent runs for 56 of the 58 of those that had both."}, "notes": ["The anisotropy is for 0 K, and includes the dipolar energy. We haven't tested the orbital moments against measurements.", "The remaining notes are on the crystal's structure and ground state.", "r²SCAN puts the magnetic metals Cr, Fe and Co too low in energy beside many of their compounds, so one that has been made can seem unstable, most of all where that element is among its competing phases.", "r²SCAN can give a metal moments that are too large, or that the real one lacks, and can choose the wrong order."], "caution": "The crystal's structure or ground state is in some doubt; see the notes after the results.", "values": {"anisotropy_constant_MJ_per_m3": -0.17, "anisotropy_energy_meV_per_magnetic_atom": -0.018, "easy_plane_at_right_angles_to": "c", "direction_is_clear_of_the_k_point_error": true, "orbital_moments_μB": {"spins along c": {"Fe": 0.046, "Co1": 0.037, "Co2": 0.04, "Co3": 0.042}, "spins along a": {"Fe": 0.046, "Co1": 0.038, "Co2": 0.037, "Co3": 0.041}}}, "structure": {"cell": {"a": 4.02, "c": 9.912}, "sites": [["Fe", "2d", "1/3", "2/3", 0.1647], ["Co", "2c", 0, 0, 0.2497], ["Co", "2d", "1/3", "2/3", 0.4172], ["Co", "2d", "1/3", "2/3", 0.9169], ["Ga", "1a", 0, 0, 0], ["Ga", "1b", 0, 0, 0.5], ["Ga", "2d", "1/3", "2/3", 0.6724]], "relaxed_in": "r²SCAN", "starting_structure": "a guess, made by putting other elements into another crystal's structure, and relaxing or resizing it with learned potentials"}, "ground_state": {"method": "r²SCAN", "program": "dft", "energy_above_hull_meV_per_atom": 8, "magnetic_order": "antiferromagnetic"}, "notes_on_the_results": {"notes": ["In the calculated order, spins are parallel out to 2.50 Å, and opposed in all of the Co2–Co2 pairs at 2.84 Å and in none of the Co3–Co3 pairs at 2.85 Å. An element's sites are numbered as they come in the structure. The real crystal's pattern can be another.", "Spin–orbit coupling is added to the collinear state by second variation. In r²SCAN the spin moments within atomic spheres are Fe ±2.99, Co1 ±1.31, Co2 ±0.92, Co3 ±1.41, Ga1 ±0.06, Ga3 ±0.04 μB. The magnetic atoms are taken to be those of Fe, Co1, Co2 and Co3.", "The spins lie in the plane at right angles to c. Along c they cost 0.0179 meV per magnetic atom more, so K = −0.166 MJ/m³, to within about 0.019 from the k-points and how they are summed.", "In meV per magnetic atom, the energy along a less that along c is made of +0.034 from spin–orbit coupling in second variation with smearing, +0.001 from removing the smearing and −0.053 from the dipolar fields between the atoms (without a sample's shape). Half the change in each element's spin–orbit energy is Fe −0.002, Co +0.036, Ga +0.000. That splits what two elements cause together equally between them, and would add up to the first part if second order were exact.", "Orbital moments are means over a site's atoms, projected on orthogonalised (Löwdin) atomic orbitals, in second variation, and positive where parallel to the atom's spin.", "The dipolar part is summed over the spin density of the run without spin–orbit coupling. It leaves out each atom's field on itself, taking an atom to be all the points that lie nearest to it.", "In its projected form, r²SCAN sees the spin density only along the direction that is being tested, so a tilt of the spins away from that direction has no exchange field.", "The finest k-mesh has 1,296 points. The directions' energies are summed on it by tetrahedra, which have no smearing but converge more slowly with the k-mesh. The density, the spin and orbital moments and the elements' shares have a Gaussian smearing of 0.1 eV. The PAW data and the cutoff, of 561 eV, are the defaults of the DFT code.", "The remaining notes are on the crystal's structure and ground state.", "Learned potentials relaxed some other structures of this formula and put them higher, and DFT didn't calculate them, so one may still be lower."]}, "run_times": {"this_property": ["r²SCAN single point (24 atoms, 162 k-points, spin-polarised): 35 s on 8 vCPUs (Intel Xeon).", "NumPy and SciPy, dipolar sum over the spin density: 10 s on 8 vCPUs (Intel Xeon).", "r²SCAN single point with force-theorem magnetic anisotropy, continued from the converged state, 2 runs (24 atoms, 162 k-points, spin-polarised): 2.2 min and 9.1 min (1,296-point k-mesh for the non-self-consistent bands) on 8 vCPUs (Intel Xeon).", "Together these used 97 vCPU-minutes."]}}